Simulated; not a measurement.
{"formula": "Na2Co2(C2O4)3·2H2O", "space_group": "P2_1/c", "property": "altermagnetism and spin splitting", "method": {"name": "r²SCAN+U+rVV10 (U = 2.3 eV on Co)", "program": "dft", "known_error": "Its classing of a given order agreed with a second analysis for all 137 antiferromagnets in our tests, so it is as sure as the calculated order and structure."}, "notes": ["In the calculated order, spins are opposed in all of the Co–Co pairs at 4.96 Å and in none at 5.34 Å. The real crystal's pattern can be another.", "The remaining notes are on the crystal's structure and ground state.", "In our tests on oxides, the gap in r²SCAN with a U missed measured ones by 0.5 eV on average, and was about as often too wide as too narrow.", "r²SCAN+U+rVV10 can choose the wrong magnetic order, or give one to a crystal that really has none."], "values": {"is_altermagnet": false, "largest_spin_moment_within_a_sphere_μB": 2.62, "best_other_order_less_best_altermagnet_meV_per_magnetic_atom": -4.1}, "structure": {"cell": {"a": 5.868, "b": 15.486, "c": 6.81, "beta": 99.61}, "sites": [["Na", "4e", 0.0371, 0.1834, 0.1875], ["Co", "4e", 0.2365, 0.1001, 0.7865], ["H", "4e", 0.3334, 0.026, 0.1409], ["H", "4e", 0.4661, 0.117, 0.1513], ["C", "4e", 0.002, 0.5369, 0.0766], ["C", "4e", 0.2918, 0.6503, 0.7116], ["C", "4e", 0.44, 0.7334, 0.7461], ["O", "4e", 0.0771, 0.6607, 0.672], ["O", "4e", 0.1089, 0.1041, 0.4816], ["O", "4e", 0.1145, 0.5251, 0.248], ["O", "4e", 0.3238, 0.0857, 0.0919], ["O", "4e", 0.3484, 0.2246, 0.7639], ["O", "4e", 0.3437, 0.6983, 0.2826], ["O", "4e", 0.4015, 0.5801, 0.726]], "relaxed_in": "r²SCAN+U+rVV10 (U = 2.3 eV on Co)", "starting_structure": "a measured one from the Crystallography Open Database"}, "ground_state": {"method": "r²SCAN+U+rVV10", "program": "dft", "energy_above_hull_meV_per_atom": 76, "magnetic_order": "antiferromagnetic"}, "notes_on_the_results": {"notes": ["It isn't an altermagnet, since a translation takes one spin's atoms to the other's, which makes the two spins' bands the same at every k-point. Of the orders that were searched, the best altermagnet lies 4.1 meV per Co higher. That compares the best order of each sort on the structure and k-points of the search's rougher runs, and so leaves out what each gains by relaxing."]}}